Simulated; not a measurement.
{"title": "HI turning OH into H₂O, on hydroxylated rutile SnO₂(110), with 4.7 terminal OH and 4.7 bridging OH per nm²", "sort": "an anion's removal by an acid", "process": "chemical etching, by neutral molecules or atoms in a vacuum, with no ions, light or solvent", "equation": "*Sn + *OH + HI(g) → *Sn–I + H₂O(g)", "notation": "A star marks an atom that is bound to the rest of the solid, a dot a dangling bond, and (g) one molecule or atom in the gas.", "surface": "hydroxylated rutile SnO₂(110), with 4.7 terminal OH and 4.7 bridging OH per nm².", "molecules": ["HI, hydrogen iodide"], "series": [{"series": "A molecule parts over two of the surface's atoms (the proton's relay: none; the surface: hydroxylated rutile SnO₂(110), with 4.7 terminal OH and 4.7 bridging OH per nm²; the atoms to which its halves are drawn: Sn and OH)", "what_changes": "the etchant", "here": "HI"}, {"series": "A molecule parts over two of the surface's atoms (the etchant: HI; the proton's relay: none; the atoms to which its halves are drawn: a cation and OH)", "what_changes": "the surface and its site", "here": "hydroxylated rutile SnO₂(110), with 4.7 terminal OH and 4.7 bridging OH per nm²; Sn and OH"}], "method": {"slab": "The slab was cut from the bulk crystal, with 4 trilayers, of which the lowest 2 are held. Water was split on it, at places that were sought with the learned potential PET-MAD and ranked in r²SCAN+rVV10. Its back has the same ending, which is held too. For this record DFT relaxed all but the 90 held atoms of the slab's 180 (Sn₄₈H₂₄O₁₀₈), in a periodic cell of 11.71 by 11.71 Å at 70° (1.29 nm²) that is 30 Å high. The cell's sides and the held atoms' places were set beforehand, with our DFT code, another plane-wave PAW code.", "dft": "Plane-wave PAW DFT in VASP 6.6.1, with a cutoff of 500 eV, the Γ point alone, Gaussian smearing of 0.01 eV and a dipole correction. Each gas is one molecule in a box, at the same cutoff. The PAW datasets are VASP's H_GW, I, O_GW_new and Sn_d, whose projectors are applied in real space on slabs. Structures were converged on r²SCAN+rVV10's own forces, to 0.03 eV/Å unless a doubt says otherwise, by our optimiser, in which a learned potential only chooses the next point. Each energy is then a single point from a fresh start, with its total moment held at a whole number. Where a closed shell on a slab had orbitals that polarise easily, or a narrow gap, a start with opposed moments was tried too, and a triplet if that won, if the gap was narrow or, in r²SCAN+rVV10, if one atom had filled and empty levels close together. A molecule with a small gap was tried at other total moments. Other methods began from r²SCAN+rVV10's moments, and on a slab kept an open shell's total. The lowest state is given, and that search can miss a lower one. The values in HSE06-D3(BJ), rev-vdW-DF2 and RPBE are such single points on r²SCAN+rVV10's structures, and not those methods' own minima or saddles. RPBE has no dispersion term, so can put a state that dispersion binds, as it does a large adsorbed molecule, far too high. Short launches in RPBE start each run, seed its spins, and print the charges of r²SCAN+rVV10's orbitals, which they then hold still. Their energies and forces, of which VASP can warn, aren't used. HSE06's exact exchange is on VASP's coarser grid (PRECFOCK = Fast), which by an estimate puts about 1% of such cases off by 0.02 to 0.05 eV, or over 10% of a small value.", "search": "Paths were searched with the potential PET-MAD (PET-MAD-S 1.6, learned from r²SCAN without spin), with D3(BJ) added. From 9 choices of reacting atoms it relaxed 163 poses with the bonds half made, tried to climb from 15 of them to saddles, and drove the bonds from 16 other starts, and found 18 paths, repeats included. The choices were of these sorts: over two bonded atoms; over two atoms that aren't bonded. 3 of the lowest paths were then tried in DFT. The record gives one that runs downhill from the gas if there is one, and otherwise the lowest, preferring those without side reactions. A lower path, or another reaction altogether, may exist. Any barrier between the gas and the path's start wasn't searched for in DFT. Beside those counts, a second search from 29 new starts, with another learned potential, offered DFT two further paths. The lowest product was also sought by a second search, from new starts.", "zero_point_terms": "They are harmonic, from the vibrations of 18 atoms at and around the reacting bonds, with all the others held. DFT's are from central differences of 0.03 Å, which soften the turning of an X–H, so that a free H₂'s or HF's reads up to about 200i cm⁻¹. "}, "known_errors": ["This sort of step hasn't been checked against measurements. Where 17 saddles from the same search were set against experiments, mostly for small molecules on silicon and metals, r²SCAN+rVV10's energy from the gas was off by 0.38 eV on average (70% of their mean size), and too low in 16. These checks, and any counts of repeated searches, are from calculations in our DFT code, another code. The quickest 26 of 28 steps that were searched afresh in both codes had the same sort of outcome, though in one a search found only a part of the path. Their r²SCAN+rVV10 barriers and other energies differed by a mean 0.018 eV (under 2%), and by at most 0.05 eV but for two reaction energies (0.13 and 0.28 eV), whose searches probably found different products. The other 2 weren't compared.", "In a random 44 steps with a whole barrier, a harder search from another seed moved that by a mean 0.04 eV (3%), and lowered no highest saddle by over 0.05 eV, but in two it found only a barrier 0.3 or 0.5 eV (5 or 48%) higher. Of eight with a partial or stray path, it lowered one by 1.05 eV (75% of those barriers' mean). Of 11 with no barrier, it gave a saddle in one. ", "Energies are electronic ones, extrapolated to no smearing, with no zero-point, thermal or entropy terms and no spin–orbit coupling. They hold for this slab and coverage, and the slab's size wasn't varied for this case."], "doubts": ["Binding on this face changes with the number of layers. On the bare slab, split water is bound about 0.1 eV (6%) more weakly than with five or six.", "Some of these results are doubtful; see the notes after them."], "reacting_bonds": {"mechanism_searched": "The molecule's I goes to Sn. Its H goes to OH, which leaves as H₂O.", "site_and_mechanism": "over two atoms that aren't bonded", "bonds_to_form": ["Sn145–I181", "O171–H182"], "bonds_to_break": ["I181–H182"], "bonds_free_to_break_or_stay": ["O171–Sn140"]}, "outcome": "No saddle was found, and the barrier is unknown. A rough scan of the bonds' lengths rose 0.38 eV above both the path's start and the products apart.", "values": [{"quantity": "barrier", "definition": "No saddle was found, in r²SCAN+rVV10. The other methods didn't test that.", "eV": null}, {"quantity": "reaction energy", "definition": "The energy of the products apart less that of the reactants apart. It's negative where the step releases energy. The surface after was relaxed from this path's end, and may not be in its lowest form.", "eV": {"r²SCAN+rVV10": -0.48, "HSE06-D3(BJ)": -0.76, "rev-vdW-DF2": -0.49, "RPBE": -0.31}, "agreement": "The slab's 3 methods with dispersion agree on the sign, and span 0.28 eV, or 58% of r²SCAN+rVV10's value. RPBE, without dispersion, has the same sign as r²SCAN+rVV10.", "zero_point_term_to_add_eV": {"r²SCAN+rVV10": 0.05}}], "notes": ["HSE06-D3(BJ) gave no energy for the path's start. Its calculation crashed, or ran out of time or memory."], "states": {"about": "All of these are r²SCAN+rVV10's, unless a key names another method. An atom's number is its place in the cell, and a bonded neighbour is any atom within about 1.3 times the sum of the covalent radii, which at a saddle can be a mere contact. Energies count from the surface before the step, with any arriving gas far away. Stiff vibrations are the harmonic ones above 1300 cm⁻¹, of the atoms around the reacting bonds alone. A slab's gap and edges are those of the whole thin slab at its k-points, surface states and underside included, so they aren't the material's own. Where a molecule has no bound empty level, its LUMO is a state of its box. The dipole is the whole cell's, and is positive where its positive end is on top. Bader's charges are from VASP's smooth valence density, in basins that critic2 found, and in tests lay up to 0.23 e from those of our DFT code (about 6% of Si's, and 10% of H's). ", "in_order": [{"state": "the surface before the step", "is": "a minimum", "lengths_Å": {"O171–Sn140": 2.03}, "stiff_vibrations_per_cm": [2934, 2957, 3703], "bonded_neighbours_Å": {"Sn140": "O171 2.03, O124 2.07, O134 2.07, O138 2.08, O154 2.09, O152 2.09", "Sn145": "O134 2.05, O153 2.05, O127 2.06, O131 2.06, O160 2.11, O157 2.11", "O171": "H180 0.97, Sn140 2.03"}, "bader_charges_e": {"Sn140": 2.56, "Sn145": 2.57, "O171": -1.27}, "gap_eV": {"r²SCAN+rVV10": 2.29, "HSE06-D3(BJ)": 3.36}, "band_edges_from_the_vacuum_eV": {"r²SCAN+rVV10": {"highest_filled": -7.49, "lowest_empty": -5.2}, "HSE06-D3(BJ)": {"highest_filled": -8.41, "lowest_empty": -5.05}}, "dipole_e_Å": -0.01}, {"state": "the arriving gas", "is": "a molecule of HI", "lengths_Å": {"I181–H182": 1.61}, "stiff_vibrations_per_cm": [2345], "bonded_neighbours_Å": {"I181": "H182 1.61", "H182": "I181 1.61"}, "bader_charges_e": {"I181": 0.04, "H182": -0.04}, "homo_lumo_gap_eV": {"r²SCAN+rVV10": 5.61, "HSE06-D3(BJ)": 6.2}}, {"state": "the path's start", "is": "a minimum", "energy_eV": -0.71, "lengths_Å": {"Sn145–I181": 6.28, "O171–H182": 1.04, "I181–H182": 2.2, "O171–Sn140": 2.17}, "stiff_vibrations_per_cm": [1557, 2470, 2888, 3091, 3572], "bonded_neighbours_Å": {"Sn140": "O124 2.03, O134 2.05, O138 2.06, O152 2.06, O154 2.06, O171 2.17", "Sn145": "O153 2.05, O127 2.05, O131 2.06, O134 2.06, O157 2.10, O160 2.12", "O171": "H180 1.00, H182 1.04, Sn140 2.17", "I181": "none", "H182": "O171 1.04"}, "bader_charges_e": {"Sn140": 2.57, "Sn145": 2.57, "O171": -1.33, "I181": -0.57, "H182": 0.62, "sum over the atoms from the gas": 0.04}, "gap_eV": {"r²SCAN+rVV10": 0.24}, "dipole_e_Å": -0.52}, {"state": "the path's end", "is": "no minimum, but the point to which the atoms were dragged", "energy_eV": -0.1, "lengths_Å": {"Sn145–I181": 3.38, "O171–H182": 0.97, "I181–H182": 2.85, "O171–Sn140": 2.19}}, {"state": "the surface after the step", "is": "a minimum", "lengths_Å": {"Sn145–I181": 4.57}, "stiff_vibrations_per_cm": [2984, 3390], "bonded_neighbours_Å": {"Sn140": "O138 2.07, O134 2.07, O124 2.08, O154 2.08, O152 2.09, I181 2.82", "Sn145": "O127 2.05, O134 2.05, O153 2.05, O131 2.05, O157 2.11, O160 2.11", "I181": "Sn140 2.82"}, "bader_charges_e": {"Sn140": 2.37, "Sn145": 2.58, "I181": -0.44}, "gap_eV": {"r²SCAN+rVV10": 1.47, "HSE06-D3(BJ)": 2.13}, "band_edges_from_the_vacuum_eV": {"r²SCAN+rVV10": {"highest_filled": -6.82, "lowest_empty": -5.35}, "HSE06-D3(BJ)": {"highest_filled": -7.33, "lowest_empty": -5.2}}, "dipole_e_Å": -0.12, "other_bonds_since_the_reactants": "Sn140–I181 formed"}, {"state": "the leaving gas", "is": "a molecule of H₂O", "lengths_Å": {"O171–H182": 0.96}, "stiff_vibrations_per_cm": [1637, 3787, 3890], "bonded_neighbours_Å": {"O171": "H182 0.96, H180 0.96", "H182": "O171 0.96"}, "bader_charges_e": {"O171": -1.25, "H182": 0.63}, "homo_lumo_gap_eV": {"r²SCAN+rVV10": 7.19, "HSE06-D3(BJ)": 7.96}}]}, "structures": {"about": "Positions in Å of the reacting groups and the atoms that hold them, with the vacuum along +z. The minima and saddles are r²SCAN+rVV10's. The slab is periodic in its plane, so two bonded atoms may be printed a cell apart.", "the path's start": "O124 8.60 10.03 16.44; O127 9.16 14.79 17.18; O131 6.56 12.96 17.18; O134 9.05 12.09 18.42; O138 6.48 10.30 18.33; Sn140 8.53 10.11 18.48; Sn145 7.92 13.80 18.47; O152 10.58 9.97 18.71; O153 6.75 15.47 18.69; O154 7.98 8.13 18.65; O157 9.33 14.57 19.83; O160 6.65 12.81 19.84; O171 8.04 10.30 20.58; H180 7.29 9.67 20.77; I181 10.59 9.79 22.50; H182 8.81 10.11 21.24", "the surface after the step": "O124 8.60 10.02 16.50; O127 9.17 14.79 17.17; O131 6.55 12.95 17.19; O134 9.07 12.10 18.38; O138 6.49 10.29 18.40; Sn140 8.55 10.10 18.57; Sn145 7.93 13.79 18.46; O152 10.63 9.97 18.66; O153 6.76 15.47 18.67; O154 7.96 8.10 18.66; O157 9.34 14.57 19.82; O160 6.62 12.86 19.83; I181 8.44 10.32 21.38"}, "notes_on_the_results": {"doubts": ["The path's start is a minimum at -0.71 eV in r²SCAN+rVV10, in which I181–H182 parted already. No saddle was located for that, and the path covers only the way on from there.", "Another proposed path, which might be lower, came to nothing in DFT. What stays took another site."]}, "run_times": ["search for the step's paths with the learned potential PET-MAD and D3(BJ) (182 atoms): 3,852 s on 16 vCPUs (AMD EPYC).", "starts for a second search with the learned potential PET-MAD and D3(BJ) (182 atoms): 561 s on 8 vCPUs (AMD EPYC).", "searches for saddles and their ends with a learned potential, and not DFT (182 atoms): 111 s on one shared H100.", "single points on a second search's paths with the learned potential PET-MAD and D3(BJ) (182 atoms): 706 s on 4 vCPUs (AMD EPYC).", "r²SCAN+rVV10 relaxation in VASP, with the learned potential PET-MAD choosing the steps, 9 runs (179 to 182 atoms): 613 to 2,466 s each on 32 vCPUs (AMD EPYC, Intel Xeon).", "r²SCAN+rVV10 single point in VASP, after a rough start in RPBE, 11 runs (179 to 182 atoms): 428 to 14,043 s each on 32 vCPUs (AMD EPYC, Intel Xeon).", "r²SCAN+rVV10 relaxation of a molecule in VASP, with the learned potential PET-MAD choosing the steps, 2 runs (2 to 3 atoms): 52 to 98 s each on 8 vCPUs (AMD EPYC, Intel Xeon).", "r²SCAN+rVV10 single point of a molecule in VASP, after a rough start in RPBE, 2 runs (2 to 3 atoms): 104 to 125 s each on 8 vCPUs (AMD EPYC, Intel Xeon).", "r²SCAN+rVV10 search for saddles and their ends in VASP, with the learned potential PET-MAD choosing the steps (182 atoms): 61,611 s on 32 vCPUs (AMD EPYC).", "search for the lowest product with the learned potential PET-MAD and D3(BJ) (182 atoms): 624 s on 16 vCPUs (AMD EPYC).", "first guesses at the step's saddles with the learned potential PET-MAD and D3(BJ) (182 atoms): 849 s on 16 vCPUs (AMD EPYC).", "relaxations with a learned potential, and not DFT (179 atoms): 22 s on one shared H100.", "checks of the proposed structures with the learned potential PET-MAD and D3(BJ) (182 atoms): 67 s on 8 vCPUs (AMD EPYC).", "relaxations with the learned potential PET-MAD and D3(BJ) (179 atoms): 89 s on 8 vCPUs (AMD EPYC).", "rev-vdW-DF2 single point in VASP, after a rough start in RPBE, 4 runs (179 to 182 atoms): 488 to 4,860 s each on 16 vCPUs (AMD EPYC).", "RPBE single point in VASP, after a rough start in RPBE, 4 runs (179 to 182 atoms): 471 to 5,720 s each on 16 vCPUs (AMD EPYC).", "HSE06-D3(BJ) single point in VASP, after a rough start in RPBE, 3 runs (179 to 180 atoms): 2,438 to 8,850 s each on 32 vCPUs (AMD EPYC, Intel Xeon).", "rev-vdW-DF2 single point of a molecule in VASP, after a rough start in RPBE, 2 runs (2 to 3 atoms): 33 to 37 s each on 8 vCPUs (AMD EPYC).", "RPBE single point of a molecule in VASP, after a rough start in RPBE, 2 runs (2 to 3 atoms): 11 to 17 s each on 8 vCPUs (AMD EPYC).", "HSE06-D3(BJ) single point of a molecule in VASP, after a rough start in RPBE, 2 runs (2 to 3 atoms): 26 to 32 s each on 8 vCPUs (AMD EPYC).", "a single point in VASP, with no result as it passed its time limit, 2 runs: 54,004 s each on 32 vCPUs (Intel Xeon).", "r²SCAN+rVV10 force constants by finite differences in VASP, 3 runs (179 to 182 atoms): 15,025 to 25,488 s each on 32 vCPUs (AMD EPYC).", "r²SCAN+rVV10 force constants by finite differences in VASP, 2 runs (2 to 3 atoms): 300 to 357 s each on 8 vCPUs (AMD EPYC)."]}